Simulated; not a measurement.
{"property": "adsorption energy", "adsorbate": "H2O", "adsorbate_name": "water", "adsorbate_formula": "H2O", "surface": "bare Ag(111)", "series": ["Adsorption of the hydrides of C, N, O and F on bare Ag(111), changing the element", "Adsorption of water and the alcohols, ROH, on bare Ag(111), changing the group R", "Adsorption of OHx on bare Ag(111), changing the number of H", "Adsorption of oxidants on bare Ag(111), changing the oxidant", "Adsorption of H2O on the close-packed faces of bare metals, changing the metal"], "definition": "The energy of the slab with one adsorbate, less those of the relaxed clean slab and the free adsorbate, so that a negative one means binding. It has no zero-point, thermal or spin–orbit term.", "method": "Plane-wave PAW DFT, with a dipole correction and Gaussian smearing of 0.2 eV, extrapolated to none. r²SCAN+rVV10 relaxed the slabs at a cutoff of 570 eV with a shifted 2×2 mesh, and their energies are single points with a shifted 4×4 mesh. rev-vdW-DF2 and vdW-DF2 each relaxed the lowest structure and its references again, with no search of its own (so a looser form may be lower in it) and with the slab scaled to its own lattice, at 510 eV (570 for vdW-DF2). The free adsorbate is in a box, at Γ with 0.01 eV of smearing. The DFT code's cutoffs are the middle of a smooth edge, and its single points have its search for lower electronic states. The slab's runs have no spin.", "slab": "The slab was cut from the bulk crystal, with 4 atomic layers. The lowest 2 are held at the bulk's places. Its cell has 64 Ag, and one adsorbate on one side, which is 0.87 per nm².", "search": "The learned potential PET-MAD with D3 and another learned potential proposed poses from 208 starts and 24 further moves. DFT took a few steps in 10 trials, and went on to relax 4. The search was for the whole molecule, and didn't look for its reactions, whose products may lie much lower. Starts were put in contact, so a barrier may lie between the gas and a structure here.", "known_errors": "Against 16 measured energies of NH₃ and small organic molecules on Cu, Ag, Au and Pt, r²SCAN+rVV10 failed our check. It missed them by 0.22 eV on average (31% of their mean), always binding too strongly, and changes between like cases by 0.22 eV (42%). The other methods' errors in the energies were 11% in rev-vdW-DF2, 34% in vdW-DF2 and 55% in RPBE (4 cases). Against the RPA on its own structures, on Cu, Ru, Mo and TiN, r²SCAN+rVV10 bound molecules more strongly by 0.42 eV on average (44%, in 38 cases), and atoms and radicals by 0.45 eV (12%, in 17). rev-vdW-DF2 did so by 21% and 13%. In 70 random cases, two searches that were at least as thorough as this one differed by over 0.05 eV in five (by up to 1.2 eV, or about 50%), and in a sixth only one of them found a minimum with the molecule whole. So a lower structure is missed in a few per cent or more. In 25 cases, 1.3 to 2 times the area moved the energy by 0.02 eV on average (1%), and 0.19 at most. On ten metallic faces two more held layers moved CO's and O's energies by 0.06 eV on average (2%), and by 0.13 at most.", "adsorption_energy_eV": {"r²SCAN+rVV10": -0.35, "rev-vdW-DF2": -0.25, "vdW-DF2": -0.21}, "agreement": "The 3 functionals agree on the sign. They span 0.14 eV, or 40% of r²SCAN+rVV10's value.", "in_r²SCAN+rVV10": {"geometry": {"about": "A bond here is a distance within 0.4 Å of the sum of two covalent radii, or 0.3 Å with H, and a partial one within about 0.7 Å.", "binding": "Its O is near enough to the surface's Ag for a long or partial bond.", "bonds_to_the_surface": {"adsorbate O (which had bonds to 2 H) to surface Ag": {"ang": [2.54], "bond_index_ICOBI": [0.08]}}, "height_of_its_lowest_O_over_the_outermost_Ag_ang": 2.56, "its_most_changed_bonds_free_and_adsorbed_ang": {"O–H": [[0.96, 0.965], [0.96, 0.965]]}, "angles_free_and_adsorbed_deg": {"at its bonded O": [[104.4], [104.6]]}, "largest_move_in_the_slab_but_for_H_ang": {"Ag": 0.03}, "shortest_distance_to_its_periodic_images_ang": 10.02}, "parts_of_the_energy_eV": {"straining_the_slab": 0.01, "straining_the_adsorbate": 0.0, "joining_the_two_in_those_shapes": -0.36}, "rVV10's_term_within_the_whole_eV": -0.12, "bader_charges_e": {"net_on_the_adsorbate's_atoms": 0.0, "at_its_closest_bonds_before_and_after": {"adsorbate O (which had bonds to 2 H)": [-1.14, -1.15], "surface Ag": [-0.02, 0.1]}}, "dipole_of_the_free_adsorbate_debye": 1.84, "work_function_clean_and_covered_eV": [4.51, 4.23], "d_band_centre_of_the_clean_site_from_the_fermi_level_eV": {"Ag": -4.39}, "vibrations": {"about": "Harmonic and unscaled. The slab is fixed. Modes against the surface are rough, and those under 100 cm⁻¹ aren't listed.", "free_per_cm": [3914, 3808, 1639], "adsorbed_per_cm": [3828, 3724, 1616, 340, 338, 151], "change_of_zero_point_energy_on_adsorption_eV": 0.05}, "structure": {"about": "In Å, from the slab's nearest atom, with z along the outward normal.", "cell_ang": [[11.53, 0.0, 0.0], [-5.765, 9.985, 0.0], [0.0, 0.0, 24.0]], "adsorbate": ["O -0.19 0.15 2.53", "H -0.18 1.10 2.67", "H -1.11 -0.11 2.67"], "nearest_atoms_of_the_slab": ["Ag 0.00 0.00 0.00", "Ag -2.90 0.00 -0.04", "Ag -1.45 2.51 -0.04", "Ag 1.44 2.51 -0.04", "Ag -1.45 -2.50 -0.04", "Ag 2.89 0.00 -0.04", "Ag 1.44 -2.50 -0.04", "Ag 0.00 5.00 -0.02", "Ag -4.33 -2.49 -0.02", "Ag -4.33 2.50 -0.03"]}}, "as_the_other_functionals_relaxed_it": {"rev-vdW-DF2": {"lattice_longer_by_percent": 0.8, "distance_from_its_O_to_Ag_ang": 2.61}, "vdW-DF2": {"lattice_longer_by_percent": 6.2, "distance_from_its_O_to_Ag_ang": 2.75}}, "orbital_levels_from_the_vacuum_eV": {"about": "An empty level within 1.2 eV of the vacuum is left out.", "r²SCAN+rVV10": {"free_adsorbate": {"highest_filled": -7.59}}}, "runs_below": "They are those on the slab with its adsorbate, and any that ran out of memory. The references' had like inputs, and are left out with their warnings. The first steps were stopped after six on purpose, which the DFT code can call a failure.", "run_times": ["relaxations with a learned potential, and not DFT (67 atoms): 8 s on one shared H100.", "search for poses with the learned potential PET-MAD-S 1.6.0 and D3 (67 atoms): 745 s on 16 vCPUs (AMD EPYC).", "r²SCAN+rVV10 first steps from several poses in the DFT code, 3 runs (67 atoms): 536 to 1,018 s each on 8 vCPUs (AMD EPYC).", "r²SCAN+rVV10 relaxation, 3 runs (67 atoms): 211 to 393 s each on 8 vCPUs (AMD EPYC).", "r²SCAN+rVV10 forces at displaced structures, for vibrations, in the DFT code (67 atoms): 847 s on 8 vCPUs (AMD EPYC).", "r²SCAN+rVV10 single point (67 atoms): 664 s on 16 vCPUs (AMD EPYC).", "rev-vdW-DF2 relaxation (67 atoms): 100 s on 8 vCPUs (AMD EPYC).", "rev-vdW-DF2 single point (67 atoms): 81 s on 16 vCPUs (AMD EPYC).", "vdW-DF2 relaxation (67 atoms): 233 s on 8 vCPUs (AMD EPYC).", "vdW-DF2 single point (67 atoms): 105 s on 16 vCPUs (AMD EPYC)."]}